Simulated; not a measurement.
{"conductor": "Mo (bcc)", "space_group": "Im-3m (229)", "shape": "a free-standing wire along [111]", "atoms_in_the_bare_cut's_repeat": "Mo61", "nominal_diameter_nm_at_r²SCAN's_lattice": 2.11, "series": ["The wires of Mo (bcc) along [111]"], "about": "The ballistic conductance counts the channels that are open along the current, with the atoms at rest. It's the most that this perfect periodic structure could pass, with ideal contacts, and isn't a resistivity: a real line conducts far less once it's longer than a mean free path, and roughness can scatter its surface's states most.", "method": "Plane-wave PAW DFT in VASP, in r²SCAN, PBEsol and RPBE, at 450 eV, with the datasets Mo_pv, about 11 Å of vacuum and no dipole correction. The structure is r²SCAN's, and in PBEsol and RPBE it's scaled evenly to that method's own bulk volume, without being relaxed again. The self-consistent run, which gives the work function, has a Gaussian smearing of 0.06 eV, and k-points that span 60 Å or more. In its fixed potential we took the bands and their slopes at 72 k-points in r²SCAN, on a mesh that is 3 times as fine near the Fermi level. Our own script then continued each level linearly across its cell of that mesh, found the chemical potential at 300 K, and averaged the number of open channels over the electrons' energies. The bulk's values are calculated likewise, along the same direction. The nominal diameter and cross-section are those of a cylinder that holds the conductor's atoms at the bulk's mean volume for an atom. The excess energy is at 0 K, over as much of the bulk crystal as its atoms make. 1 fΩ m² is 10⁻¹⁵ Ω m², and one quantum is 77.5 µS.", "structure_found_by": "Of the round cuts of about this diameter through the crystal, we took the one that breaks the fewest bonds for its girth, by a count of bonds and not by DFT. It keeps r²SCAN's bulk lattice along its axis, in the shortest repeat. PBEsol relaxed all its atoms, both as cut and from a shaken start with no symmetry. The shaken one ended no lower, to within 15 meV, so r²SCAN then relaxed the other. Longer repeats and other packings weren't searched, so it needn't be the lowest form, and a real wire might reconstruct or break up. r²SCAN's relaxation has 0.1 eV of smearing, and k-points that span 40 Å or more. With those it also tried a start with parallel moments and one with mixed signs. No moment of 0.1 μB stayed that lowers the cell by 3 meV, so the final runs start with no spin.", "tests": "Our sums gave free electrons' exact conductance within 1% in one, two and three dimensions, but they can miscount at a node or a small gap, usually upwards, unless the mesh there is very fine. Several metals' bulk conductances are within about 1% of those that a second code, our DFT code, gave by another method, and CoSi's and CuAl2's within 3%. A finer mesh moved most tested bulks' by at most about 1%. In six wires, of Cu, Ru, Mo, NiAl, CoSi and NbAs, a cutoff of 600 eV, 5 Å more vacuum or denser k-points in the self-consistent run moved r²SCAN's conductance by at most 1.3%, its excess energy by 0.2% and its work function by 0.09 eV (2%). Two other settings matter more. ", "lab_check": "The conductance hasn't been checked against measurements. The work functions missed our check, on 24 clean faces of ten elements, in films of 1.5 nm or more, against Derry, Kern and Worth's recommended values (as arXiv:1902.07811 quotes them). On average r²SCAN's were 0.28 eV (5.9%) off, PBEsol's 0.20 eV (4.2%) and RPBE's 0.41 eV (8.7%), mostly too low, where our mark was 5%. Their changes between faces were 38 to 43% off, against a mark of 35%, though about 89% had the right sign.", "results": {"r²SCAN": {"ballistic_conductance_along": {"[111]": {"in_quanta_of_2e2_over_h": 53.5, "per_area_of_the_cross_section_per_fOhm_m2": 1.18, "the_bulk's_per_fOhm_m2": 1.2, "over_the_bulk's": 0.984, "quanta_with_the_chemical_potential_shifted_by_eV": {"-0.2": 50.4, "-0.1": 48.2, "+0.1": 60.1, "+0.2": 65.1}, "conductivity_over_the_bulk's_if_all_states_had_one_lifetime": 0.691}}, "density_of_states_at_the_chemical_potential_per_eV_and_atom_of_the_conductor": 0.695, "the_bulk's_density_of_states": 0.543, "work_function_eV": 4.43, "excess_energy_eV_per_atom": 0.59, "excess_energy_per_nominal_surface_J_m2": 3.18}, "PBEsol": {"lengths_scaled_by": 0.992, "ballistic_conductance_along": {"[111]": {"in_quanta_of_2e2_over_h": 56.3, "per_area_of_the_cross_section_per_fOhm_m2": 1.26, "the_bulk's_per_fOhm_m2": 1.29, "over_the_bulk's": 0.979, "quanta_with_the_chemical_potential_shifted_by_eV": {"-0.2": 52.0, "-0.1": 50.0, "+0.1": 62.0, "+0.2": 68.7}, "conductivity_over_the_bulk's_if_all_states_had_one_lifetime": 0.677}}, "density_of_states_at_the_chemical_potential_per_eV_and_atom_of_the_conductor": 0.735, "the_bulk's_density_of_states": 0.584, "work_function_eV": 4.53, "excess_energy_eV_per_atom": 0.601, "excess_energy_per_nominal_surface_J_m2": 3.29}, "RPBE": {"lengths_scaled_by": 1.0062, "ballistic_conductance_along": {"[111]": {"in_quanta_of_2e2_over_h": 54.8, "per_area_of_the_cross_section_per_fOhm_m2": 1.2, "the_bulk's_per_fOhm_m2": 1.22, "over_the_bulk's": 0.979, "quanta_with_the_chemical_potential_shifted_by_eV": {"-0.2": 51.0, "-0.1": 48.9, "+0.1": 61.2, "+0.2": 67.6}, "conductivity_over_the_bulk's_if_all_states_had_one_lifetime": 0.672}}, "density_of_states_at_the_chemical_potential_per_eV_and_atom_of_the_conductor": 0.778, "the_bulk's_density_of_states": 0.602, "work_function_eV": 4.26, "excess_energy_eV_per_atom": 0.52, "excess_energy_per_nominal_surface_J_m2": 2.77}}, "agreement_on_the_conductance_per_area": {"[111]": {"range_across_methods_as_percent_of_their_mean": 7, "it_is": "within 3% of the bulk's in at least one method"}}, "inside_the_wire": {"about": "In r²SCAN. The shares of the conductance along [111] weigh each state by its projections on the atoms' spheres, which favour d orbitals.", "a_bond_joins_atoms_of_the_ideal_cut_within_A": 3.28, "percent_of_the_bulk's_bonds_lost": 13, "mean_change_in_a_bond's_length_percent": -1.0, "widest_distance_across_between_nuclei_A": 20.1, "percent_of_atoms_that_lost_a_bond": 39, "percent_of_the_conductance_on_those": 55}, "structure_in_r²SCAN": {"repeat_A": [[2.7315, 0.0, 0.0]], "currents'_directions": {"[111]": [1.0, 0.0, 0.0]}, "atoms_A": [["Mo", 0.0, 7.9, 13.683], ["Mo", 1.827, 9.182, 15.903], ["Mo", 0.905, 10.464, 13.683], ["Mo", 1.827, 9.182, 11.463], ["Mo", 1.827, 5.336, 13.683], ["Mo", 0.905, 6.618, 11.463], ["Mo", 0.905, 6.618, 15.903], ["Mo", 0.0, 11.736, 15.898], ["Mo", 0.0, 7.9, 18.113], ["Mo", 0.0, 7.9, 9.253], ["Mo", 0.0, 4.064, 11.468], ["Mo", 0.0, 11.737, 11.468], ["Mo", 0.0, 4.063, 15.898], ["Mo", 0.902, 10.459, 18.116], ["Mo", 1.83, 13.019, 13.683], ["Mo", 0.902, 10.459, 9.25], ["Mo", 1.83, 5.341, 9.25], ["Mo", 1.83, 5.341, 18.116], ["Mo", 0.902, 2.781, 13.683], ["Mo", 1.811, 9.178, 20.364], ["Mo", 0.92, 6.621, 20.364], ["Mo", 1.811, 9.179, 7.003], ["Mo", 0.921, 6.622, 7.003], ["Mo", 1.811, 13.046, 18.131], ["Mo", 1.811, 13.046, 9.236], ["Mo", 0.92, 2.754, 18.131], ["Mo", 1.811, 1.475, 15.916], ["Mo", 1.811, 1.475, 11.45], ["Mo", 0.92, 2.754, 9.236], ["Mo", 0.92, 14.325, 15.916], ["Mo", 0.92, 14.325, 11.45], ["Mo", -0.014, 11.75, 20.352], ["Mo", 0.014, 15.6, 13.683], ["Mo", 0.014, 4.05, 20.352], ["Mo", -0.014, 11.75, 7.014], ["Mo", -0.014, 0.199, 13.683], ["Mo", 0.014, 4.05, 7.014], ["Mo", 0.0, 15.556, 18.103], ["Mo", 0.0, 7.9, 22.524], ["Mo", 0.0, 7.9, 4.843], ["Mo", 0.0, 0.244, 9.263], ["Mo", 0.0, 15.556, 9.263], ["Mo", 0.0, 0.244, 18.104], ["Mo", 1.793, 16.786, 11.468], ["Mo", 0.938, 10.425, 4.881], ["Mo", 0.938, -0.985, 11.468], ["Mo", 0.938, 14.261, 20.271], ["Mo", 1.793, 16.786, 15.898], ["Mo", 0.938, 10.424, 22.486], ["Mo", 1.793, 5.375, 22.486], ["Mo", 0.938, 14.261, 7.096], ["Mo", 1.794, 1.539, 20.271], ["Mo", 0.938, -0.986, 15.898], ["Mo", 1.794, 5.376, 4.881], ["Mo", 1.794, 1.539, 7.096], ["Mo", 1.827, 12.924, 22.385], ["Mo", 1.828, 12.924, 4.981], ["Mo", 0.904, 2.876, 4.981], ["Mo", 0.904, 17.948, 13.683], ["Mo", 0.904, 2.876, 22.385], ["Mo", 1.828, -2.148, 13.683]]}, "run_times": ["r²SCAN relaxation of a bulk crystal, in VASP, 2 runs (1 atoms): 13 to 24 s each on 16 vCPUs (AMD EPYC).", "r²SCAN bands of a bulk crystal, in VASP (1 atoms): 185 s on 16 vCPUs (AMD EPYC).", "PBEsol relaxation of a bulk crystal, in VASP, 2 runs (1 atoms): 6 to 12 s each on 16 vCPUs (AMD EPYC).", "PBEsol bands of a bulk crystal, in VASP (1 atoms): 104 s on 16 vCPUs (AMD EPYC).", "RPBE relaxation of a bulk crystal, in VASP, 2 runs (1 atoms): 9 to 10 s each on 16 vCPUs (AMD EPYC).", "RPBE bands of a bulk crystal, in VASP (1 atoms): 79 s on 16 vCPUs (AMD EPYC).", "PBEsol relaxation of a wire, in VASP, 2 runs (61 atoms): 8,150 to 10,333 s each on 32 vCPUs (AMD EPYC).", "r²SCAN relaxation of a wire, in VASP (61 atoms): 9,576 s on 32 vCPUs (AMD EPYC).", "r²SCAN single point of a wire, in VASP, 2 runs (61 atoms): 7,295 to 8,026 s each on 32 vCPUs (AMD EPYC).", "r²SCAN bands of a wire, in VASP (61 atoms): 24,323 s on 32 vCPUs (Intel Xeon).", "r²SCAN single point of a bulk crystal, in VASP (1 atoms): 33 s on 16 vCPUs (AMD EPYC).", "PBEsol bands of a wire, in VASP (61 atoms): 17,521 s on 32 vCPUs (Intel Xeon).", "PBEsol single point of a bulk crystal, in VASP (1 atoms): 22 s on 16 vCPUs (Intel Xeon).", "RPBE bands of a wire, in VASP (61 atoms): 18,107 s on 32 vCPUs (Intel Xeon).", "RPBE single point of a bulk crystal, in VASP (1 atoms): 19 s on 16 vCPUs (AMD EPYC)."]}